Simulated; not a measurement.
{"formula": "Hg3TeO6", "space_group": "Ia-3", "property": "relaxed structure and formation energy", "method": {"name": "r²SCAN", "program": "dft", "known_error": "On oxides and halides in our tests, it missed measured formation enthalpies by 0.07 eV per atom and volumes by 1% on average. Its competing phases and elements may have used any of our builds. Put on one zero, their energies agreed within 0.13 meV per atom in nine of ten, but about one magnetic run in fifty ended in another state."}, "notes": ["A learned potential took the relaxation's first steps, and DFT finished it. No distortion of lower symmetry was looked for, except any that an order of spins or orbitals brings, so the crystal may be unstable against one.", "The values with spin–orbit coupling rest on a further run, with no atom moved. All the others leave it out.", "The hull is built from a list of measured and predicted phases of these elements, in the same method. Most of those were relaxed by a learned potential and then loosely by DFT, which in a few left the potential's cell as it was.", "A label such as Te1 counts that element's sites, in the structure's order.", "The gap in r²SCAN is typically 20 to 30% too narrow, by our tests."], "values": {"formation_energy_eV_per_atom": -0.708, "energy_above_hull_meV_per_atom": 0, "cohesive_energy_eV_per_atom": 2.78, "band_gap_eV": 1.62, "gap_is_direct": true, "least_direct_gap_eV": 1.62, "density_g_per_cm3": 8.75, "volume_Å3_per_atom": 15.66, "magnetic_order": "none", "formation_energy_with_spin_orbit_eV_per_atom": -0.699, "band_gap_with_spin_orbit_eV": 1.61, "least_direct_gap_with_spin_orbit_eV": 1.61, "dimensions_of_bonding": 3, "is_polar": false, "nearest_neighbours_Å": {"Te–O": 1.94, "Hg–O": 2.05}, "neighbours": {"Hg": "6 O (2 at 2.05 and 4 at 2.73 to 2.83 Å, the nearest two 173° apart)", "Te1": "6 O at 1.94 Å [TeO₆ octahedron]", "Te2": "6 O at 1.95 Å [TeO₆ octahedron]", "O1": "1 Te at 1.94 Å and 3 Hg (1 at 2.05, 1 at 2.74 and 1 at 2.79 Å)", "O2": "1 Te at 1.95 Å and 3 Hg (1 at 2.05, 1 at 2.73 and 1 at 2.83 Å)"}, "shortest_distances_of_other_pairs_Å": {"Hg–Hg": 3.6}, "lowest_mixture_of_other_formulas": [{"formula": "Hg2TeO5", "space_group": "Pna2_1", "share_of_atoms": 0.8, "formation_energy_eV_per_atom": -0.742, "structure_is_from": "the Materials Project"}, {"formula": "HgO", "space_group": "Pnma", "share_of_atoms": 0.2, "formation_energy_eV_per_atom": -0.403, "structure_is_from": "the Materials Project"}], "energy_above_that_mixture_meV_per_atom": -34}, "measured": ["Measured at an unlisted temperature: a = 13.381 Å (Weil, Zeitschrift für anorganische und allgemeine Chemie 629, 653, 2003; COD 1536366). The relaxed volume is 4.6% larger. In the measured cell, the relaxed fractional coordinates put every atom within 0.13 Å of its measured place.", "Measured: volume 14.97 Å³/atom (diffraction)."], "structure": {"cell": {"a": 13.583}, "sites": [["Hg", "48e", 0.0448, 0.1255, 0.7031], ["Te", "8a", 0, 0, 0], ["Te", "8b", 0.25, 0.25, 0.25], ["O", "48e", 0.0029, 0.004, 0.357], ["O", "48e", 0.1068, 0.2469, 0.2538]], "relaxed_in": "r²SCAN", "before_relaxation": {"source": "a measured one from the Crystallography Open Database", "space_group": "Ia-3", "cell": {"a": 13.381}, "sites": [["Hg", "48e", 0.0382, 0.1254, 0.7096], ["Te", "8a", 0, 0, 0], ["Te", "8b", 0.25, 0.25, 0.25], ["O", "48e", 0.0066, 0.0071, 0.3556], ["O", "48e", 0.1048, 0.2443, 0.2568]]}}, "notes_on_the_results": {"notes": ["Through its 6 O, Hg shares edges with 2 Hg and 2 Te, and corners with 8 Hg (Hg–O–Hg 99 to 121°) and 2 Te. Through its 6 O, each Te shares edges with 6 Hg, and corners with 6 Hg.", "The formation energy is relative to solid Hg, trigonal Te and O₂ molecules.", "Learned potentials relaxed some other structures of this formula and put them higher, and DFT didn't calculate them, so one may still be lower. The nearest are in space groups P2_1/c and Ia-3d, and are estimated to lie about 50 and 60 meV per atom higher.", "The relaxed crystal is itself among the listed phases, one from the Materials Project, and the Materials Project or the COD lists a sample in its space group.", "No moments survive from a start with parallel spins.", "The band gap is direct, at Γ."]}, "run_times": {"relaxation_and_ground_state": ["The learned potential PET-MAD, first guess at the structure, which DFT may not use (80 atoms): 16 s on 4 vCPUs (AMD EPYC).", "r²SCAN single point, 2 runs (80 atoms): 11 s (32 k-points) and 27 s (2×2×2 k-mesh, spin-polarised) on 16 vCPUs.", "r²SCAN single point (80 atoms, 2×2×2 k-mesh): 69 s on 4 vCPUs (Intel Xeon).", "r²SCAN relaxation (80 atoms, 2×2×2 k-mesh, 4 steps): 22 s on 16 vCPUs (Intel Xeon).", "r²SCAN single point with band energies, 2 runs (80 atoms, 2×2×2 k-mesh): 25 s (bands at 2 k-points) and 28 s (bands at 8 k-points) on 16 vCPUs (Intel Xeon).", "r²SCAN+SOC single point with band energies (80 atoms, 2×2×2 k-mesh, bands at 5 k-points): 2.6 min on 16 vCPUs (Intel Xeon).", "Together these used 78 vCPU-minutes."]}}